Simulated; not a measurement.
{"defect": "C in place of Si (an antisite)", "place": "2.3 Å into the 4H-SiC from interface 1, 4H-SiC(11-20) under nitrided SiO₂", "stack": "nitrided SiO₂ on 4H-SiC(11-20)", "series": ["C on the Si site of 4H-SiC in a stack of nitrided SiO₂ on 4H-SiC(11-20), by its depth at interface 1, 4H-SiC(11-20) under nitrided SiO₂"], "model": "The clean cell has 251 atoms and is 10.7 × 10.1 Å in the plane. It repeats 15 Å of 4H-SiC and 12 Å of amorphous SiO₂, with no vacuum. In the plane the 4H-SiC has r²SCAN's lattice constant (a = 3.078 Å). The film is one small, fully bonded network of about 2.3 g/cm³, which stands in for the glass. Each face has seven Si–O and one C–Si bonds to the film, with six threefold N atoms in place of C. The cell is one of 48 networks that were annealed by switching bonds under a model of springs, with four H atoms on chosen sorts of site. The learned potential PET-MAD relaxed the lowest, and r²SCAN chose among eight for a low energy, a clean gap, a small field in the channel and a usual density. The cell was aged until 47 anneals and pushes with PET-MAD proposed nothing that r²SCAN put 0.01 eV lower. r²SCAN then relaxed its atoms and its period. A real interface has many local structures, and this is only one.", "method": "Plane-wave PAW DFT in our DFT code, with waves that fade out about a cutoff of 510 eV and end at 561, the one k-point (¼, ¼, ¼) and 0.01 eV of Gaussian smearing. The meta-GGA r²SCAN and the screened hybrid HSE06 each relaxed all the atoms, at a fixed lattice. The learned potential PET-MAD, which knows no charge, relaxed 54 starts near this site and proposed 15 forms. Rough neutral single points, and then the relaxed states' orbitals, suggested which charges could be stable with the Fermi level between about -0.2 and 3.4 eV on HSE06's scale below. No charge past ±4 was tried, nor past ±2 in a cell that differs from the clean one only by an O atom or an added H. r²SCAN relaxed the likeliest forms, and some that were built by rule, with the charge +4, +3, +2, +1, 0, −1 or −2. In each charge that it held, it also relaxed any new form among the lowest two that another learned potential found from those forms and 32 or more distortions. That search had two rounds, whose starts and forms are counted together, repeats included. The second had more and other distortions, and handed up to twice as many forms to r²SCAN. HSE06 relaxed the lowest of them and further starts, with the charge +2, +1, 0, −1 or −2. Each charge's lowest state was then solved again, in every functional, with a free spin and a search for lower electronic states. A charge counts only if it stays at the defect. Its periodic images are removed by this study's own solution of Komsa and Pasquarello's model, with a Gaussian charge and a fitted dipole between layers of calculated permittivity, lined up at the far atoms. As a check, HSE06 relaxed each state again in a cell of twice the area, without that search. A layer's band edges are calculated apart, in the same functional on a k-mesh, and lined up by the potential at its inner atoms. They are the bulk material's, and lack a thin layer's confinement, though a monolayer's are those of the lone sheet. A crystal's have r²SCAN's shift from spin–orbit coupling, which nothing else has, and a glass's lie in the tails of its bands. No energy has vibrations or temperature.", "known_errors": "Against 10 measured levels of dangling bonds at Si and SiC under SiO₂, HSE06 was 0.58 eV off on average (28% of the gap). That failed our check, as it did no better between like cases than predicting no change. On Si its +1/0 levels were on average 0.31 eV too low (28%), and its 0/−1 levels 0.13 eV too high (12%). On SiC those of a C adatom over a second-layer C, which may not be the measured centre, were 2.01 eV too high (62%). On the hollow site, which was tried afterwards, its +1/0 level was 0.43 eV too low (13%), and its 0/−1 level 0.92 eV too high (28%). Against 46 measured levels of main-group defects in bulk crystals, placed in the middle of such stacks' channels, HSE06 gave a value for 43, and was 0.13 eV off on average (7% of the gap). That missed our marks, but beat predicting no change between like cases. Against 24 measured levels of transition metals placed likewise, HSE06 was 0.18 eV off on average (13% of the gap). That passed our check. Against 9 measured levels in insulators, which are less surely assigned, HSE06 gave a value for 7, and was 0.54 eV off on average (8% of the insulator's calculated gap), mostly too low. That missed our marks, but beat predicting no change between like cases. Against 36 measured valence offsets at insulators, HSE06 was 0.73 eV off on average (36% of their size), mostly too low. That missed our marks, but beat predicting no change between like cases. HSE06's isotropic hyperfine couplings were a median of 22% from 9 measured ones. That missed our marks, but beat predicting no change between like cases. A 4×4 k-mesh moved r²SCAN's formation energies of seven defects by up to 0.03 eV (about 1%) in a stack on Si that is 12 Å wide, and a Si vacancy's by 0.18 eV (about 5%) in one of 11 Å. The search for forms had one round unless the method says two, and it can miss a lower one, above all in a glass. After one round, a harder search put some charge over 0.1 eV lower in r²SCAN in 18 of 70 random defects, by 0.55 eV on average (19% of those formation energies) and up to 1.3. After two, a third round did so in 8 of 50 others, by 0.47 eV on average (23% of those formation energies) and up to 1.0. A state with fewer than two unpaired electrons had our DFT code's light search for lower electronic states, and its standard one lowered none of 180 such states. In 139 defects, VASP's r²SCAN levels on the same structures differed by 0.02 eV on average (0.8% of the first layer's HSE06 gap).", "notes": ["At a level outside the gap of 4H-SiC, one of the two charges would in time give its carrier to those bands. It stays at the defect here, since this thin cell's gap is wider or its own atoms hold it."], "conventions": "Edges, levels and orbitals count from each functional's own valence edge of 4H-SiC, where that layer comes nearest to the defect. A formation energy has the Fermi level there, and exchanges atoms with graphite and Si. A solid element has its r²SCAN structure, a dense k-mesh, and no spin unless it's Cr, Mn, Fe, Co or Ni. Atoms keep their numbers in the clean stack. The near atoms' places count from the defect's centre, with z across the layers. Each is at its periodic image nearest that, so a bond may cross the cell's edge. An IAO charge is an atom's charge in our DFT code's intrinsic atomic orbitals. A distortion includes any shift of whole layers against each other, which so small a cell can exaggerate.", "the_site_in_the_clean_stack_in_HSE06": {"atoms": [{"atom": "Si141", "bonds_angstrom": ["N 1.766", "C 1.874", "C 1.880", "C 1.896"], "bond_angles_degrees": [102.9, 108.7, 109.0, 109.9, 112.8, 113.3], "iao_charge": 1.18}]}, "band_edges_eV": {"HSE06": {"4H-SiC": {"valence": 0.0, "conduction": 3.13}, "amorphous SiO₂": {"valence": -2.53, "conduction": 4.94}}, "HISS": {"4H-SiC": {"valence": 0.0, "conduction": 3.67}, "amorphous SiO₂": {"valence": -2.92, "conduction": 5.62}}, "TASK": {"4H-SiC": {"valence": 0.0, "conduction": 2.96}, "amorphous SiO₂": {"valence": -2.37, "conduction": 6.13}}, "r²SCAN": {"4H-SiC": {"valence": 0.0, "conduction": 2.6}, "amorphous SiO₂": {"valence": -2.12, "conduction": 4.24}}, "G₀W₀ from HSE06, in the bulk crystal, on HSE06's scale, with no like correction to the defect's levels": {"known_error": "G₀W₀'s edges aren't shown to be better than the hybrids'. It has no vertex terms or vibrations, its gap of Si is 1.41 eV, or 26% over the 1.12 measured at room temperature, and a start from r²SCAN made seven crystals' gaps 6 to 15% narrower.", "4H-SiC": {"valence": -0.68, "conduction": 3.01}}}, "lowest held charges as the Fermi level rises through the gap of 4H-SiC": {"HSE06": ["0"], "HISS": ["+1", "0"], "TASK": ["0", "−1"], "r²SCAN": ["0"]}, "charge_transition_levels": [{"charges": "+1/0", "eV": {"HSE06": -0.3, "HISS": 0.02, "TASK": -0.5, "r²SCAN": -0.49}, "against 4H-SiC": {"under the valence edge": ["HSE06", "TASK", "r²SCAN"], "in the gap": ["HISS"]}, "in_HSE06": {"both_charges_can_be_the_lowest": true, "mass_weighted_distortion_angstrom_root_u": 3.3, "note": "The two charges differ in their bonds, so the distortion and any relaxation energy include that rebonding, which may have a barrier.", "from the edges of 4H-SiC, eV": {"over_valence": -0.3, "under_conduction": 3.43}, "from the edges of amorphous SiO₂, eV": {"over_valence": 2.24, "under_conduction": 5.23}, "at the fixed atoms of charge +1": {"vertical_level_eV": 1.59, "relaxation_energy_eV": 1.88}, "eV in a cell of twice the area": -0.28}}, {"charges": "0/−1", "eV": {"HSE06": 3.45, "HISS": 3.8, "TASK": 2.85, "r²SCAN": 2.8}, "against 4H-SiC": {"over the conduction edge": ["HSE06", "HISS", "r²SCAN"], "in the gap": ["TASK"]}, "in_HSE06": {"both_charges_can_be_the_lowest": false, "mass_weighted_distortion_angstrom_root_u": 5.0, "note": "The two charges differ in their bonds, so the distortion and any relaxation energy include that rebonding, which may have a barrier.", "from the edges of 4H-SiC, eV": {"over_valence": 3.45, "under_conduction": -0.31}, "from the edges of amorphous SiO₂, eV": {"over_valence": 5.98, "under_conduction": 1.49}, "at the fixed atoms of charge −1": {"vertical_level_eV": 1.92, "relaxation_energy_eV": 1.53}, "eV in a cell of twice the area": 3.47}}, {"charges": "0/−2", "eV": {"HSE06": 3.4, "HISS": 3.83, "TASK": 2.96, "r²SCAN": 2.9}, "against 4H-SiC": {"over the conduction edge": ["HSE06", "HISS", "TASK", "r²SCAN"]}, "in_HSE06": {"both_charges_can_be_the_lowest": true, "mass_weighted_distortion_angstrom_root_u": 5.5, "note": "The two charges differ in their bonds, so the distortion and any relaxation energy include that rebonding, which may have a barrier.", "from the edges of 4H-SiC, eV": {"over_valence": 3.4, "under_conduction": -0.27}, "from the edges of amorphous SiO₂, eV": {"over_valence": 5.94, "under_conduction": 1.53}, "eV in a cell of twice the area": 3.42}}, {"charges": "−1/−2", "eV": {"HSE06": 3.36, "HISS": 3.86, "TASK": 3.07, "r²SCAN": 3.0}, "against 4H-SiC": {"over the conduction edge": ["HSE06", "HISS", "TASK", "r²SCAN"]}, "in_HSE06": {"both_charges_can_be_the_lowest": false, "mass_weighted_distortion_angstrom_root_u": 1.3, "from the edges of 4H-SiC, eV": {"over_valence": 3.36, "under_conduction": -0.23}, "from the edges of amorphous SiO₂, eV": {"over_valence": 5.9, "under_conduction": 1.58}, "at the fixed atoms of charge −2": {"vertical_level_eV": 2.47, "relaxation_energy_eV": 0.89}, "eV in a cell of twice the area": 3.37}}], "U = E(q+1) + E(q−1) − 2E(q), in eV, by q": {"0": {"HSE06": 3.74, "HISS": 3.78, "TASK": 3.35, "r²SCAN": 3.29}, "−1": {"HSE06": -0.08, "HISS": 0.06, "TASK": 0.22, "r²SCAN": 0.19}}, "charge_states": [{"charge": "+1", "formation_energy_eV": {"HSE06": 4.65, "HISS": 4.72, "r²SCAN": 4.93}, "in_HSE06": {"net_spin_moment_mu_B": 1, "atoms": [{"atom": "C252", "bonds_angstrom": {"N152": 1.369, "C132": 1.546, "C142": 1.561}, "bond_angles_degrees": [117.8, 120.1, 121.4], "iao_charge": 0.29}, {"atom": "C120", "bonds_angstrom": {"Si109": 1.846, "Si127": 1.851, "Si119": 1.855}, "bond_angles_degrees": [114.5, 115.3, 116.7], "iao_charge": -0.83, "iao_charge_in_the_clean_stack": -1.08}], "new_bonds_angstrom": {"C132–C252": 1.55, "C142–C252": 1.56, "N152–C252": 1.37}, "largest_move_of_a_host_atom_angstrom": {"within 5 Å": 0.36, "beyond": 0.16}, "hirshfeld_spins": {"C120": 0.55}, "hyperfine_couplings_MHz": [{"atom": "C120", "isotope": "C-13", "isotropic": 87.4, "principal_values": [24.7, 24.7, 212.8]}, {"atom": "Si127", "isotope": "Si-29", "isotropic": 32.8, "principal_values": [31.7, 32.5, 34.3]}, {"atom": "Si109", "isotope": "Si-29", "isotropic": 32.2, "principal_values": [31.3, 31.7, 33.7]}, {"atom": "C88", "isotope": "C-13", "isotropic": 22.5, "principal_values": [16.9, 17.1, 33.6]}], "localised_orbitals": [{"eV": 1.54, "spin": "down", "filling": 0.0, "share_on_the_near_atoms": 0.7, "largest_shares": {"C120": 0.41, "N152": 0.1, "C252": 0.07}}, {"eV": 2.51, "spin": "up", "filling": 0.0, "share_on_the_near_atoms": 0.78, "largest_shares": {"C252": 0.36, "N152": 0.11}}, {"eV": 2.66, "spin": "down", "filling": 0.0, "share_on_the_near_atoms": 0.7, "largest_shares": {"C252": 0.28, "C120": 0.1, "N152": 0.08}}], "included_correction_for_periodic_images_eV": 0.09, "near_atoms_angstrom": {"C252": [-0.22, 0.18, 0.44], "N152": [0.79, -0.47, 1.11], "C132": [-1.59, -0.49, 0.19], "C142": [-0.08, 1.7, 0.12], "C120": [0.97, -0.7, -1.68], "Si151": [0.82, -2.36, 1.48], "Si159": [2.53, 0.11, 1.45], "Si143": [1.7, 2.47, 0.11], "Si121": [-2.66, 0.05, -1.43], "Si123": [-0.96, 2.48, -1.46], "Si109": [-0.06, 0.02, -3.04], "Si127": [2.66, 0.02, -1.5], "Si131": [-1.83, -2.45, 0.12], "Si119": [0.82, -2.55, -1.5], "C138": [-0.09, -3.13, 0.08], "Si153": [-2.73, 0.09, 1.63], "Si155": [-1.02, 2.68, 1.51]}}, "change of HSE06's formation energy in a cell of twice the area, eV": -0.03, "higher_forms_without_the_electronic_search": {"r²SCAN": [{"eV_higher": 0.23, "net_spin_moment_mu_B": 1, "new_bonds_angstrom": {"C120–C252": 1.49, "C132–C252": 1.55, "N152–C252": 1.42}}, {"eV_higher": 0.3, "net_spin_moment_mu_B": 1, "new_bonds_angstrom": {"C120–C252": 1.5, "C142–C252": 1.57, "N152–C252": 1.42}}, {"eV_higher": 2.95, "net_spin_moment_mu_B": 1, "new_bonds_angstrom": {"C120–C252": 1.64, "C132–C252": 1.62, "C142–N152": 1.47, "Si151–C252": 2.26, "N152–C252": 1.42}, "broken_bonds_angstrom": {"Si151–N152": 3.07}}]}}, {"charge": "0", "formation_energy_eV": {"HSE06": 4.36, "HISS": 4.73, "r²SCAN": 4.45}, "in_HSE06": {"net_spin_moment_mu_B": 0, "atoms": [{"atom": "C252", "bonds_angstrom": {"N152": 1.549, "C120": 1.624, "C132": 1.657, "C142": 1.698}, "bond_angles_degrees": [104.0, 108.0, 110.4, 111.1, 111.6, 111.7], "iao_charge": 0.19}], "new_bonds_angstrom": {"C120–C252": 1.62, "C132–C252": 1.66, "C142–C252": 1.7, "N152–C252": 1.55}, "largest_move_of_a_host_atom_angstrom": {"within 5 Å": 0.26, "beyond": 0.12}, "included_correction_for_periodic_images_eV": 0.0, "near_atoms_angstrom": {"C252": [0.0, 0.0, 0.0], "N152": [0.87, -0.56, 1.15], "C120": [0.74, -0.53, -1.34], "C132": [-1.56, -0.54, 0.09], "C142": [-0.03, 1.7, 0.03], "Si151": [0.85, -2.33, 1.49], "Si159": [2.51, 0.06, 1.46], "Si119": [0.79, -2.47, -1.43], "Si127": [2.6, 0.03, -1.44], "Si109": [-0.07, 0.03, -2.97], "Si143": [1.71, 2.47, 0.09], "Si121": [-2.66, 0.03, -1.44], "Si123": [-0.94, 2.5, -1.47], "Si153": [-2.64, 0.04, 1.55], "Si131": [-1.82, -2.47, 0.09], "Si155": [-0.97, 2.6, 1.44], "C138": [-0.09, -3.15, 0.11]}}, "change of HSE06's formation energy in a cell of twice the area, eV": -0.01}, {"charge": "−1", "formation_energy_eV": {"HSE06": 7.8, "HISS": 8.53, "r²SCAN": 7.25}, "in_HSE06": {"net_spin_moment_mu_B": 1, "atoms": [{"atom": "C252", "bonds_angstrom": {"C132": 1.554, "C120": 1.564, "C142": 1.576}, "bond_angles_degrees": [119.0, 119.2, 120.3], "iao_charge": 0.01}], "new_bonds_angstrom": {"C120–C252": 1.56, "C132–C252": 1.55, "C142–C252": 1.58}, "largest_move_of_a_host_atom_angstrom": {"within 5 Å": 0.34, "beyond": 0.27}, "hirshfeld_spins": {"C252": 0.47}, "hyperfine_couplings_MHz": [{"atom": "C252", "isotope": "C-13", "isotropic": 122.9, "principal_values": [58.4, 58.5, 251.8]}, {"atom": "Si121", "isotope": "Si-29", "isotropic": -69.3, "principal_values": [-76.8, -66.3, -64.8]}, {"atom": "Si123", "isotope": "Si-29", "isotropic": -60.7, "principal_values": [-67.4, -57.9, -56.8]}, {"atom": "Si109", "isotope": "Si-29", "isotropic": -53.9, "principal_values": [-60.2, -51.4, -50.1]}], "localised_orbitals": [{"eV": 2.09, "spin": "up", "filling": 1.0, "share_on_the_near_atoms": 0.8, "largest_shares": {"C252": 0.38, "N152": 0.07}}], "included_correction_for_periodic_images_eV": 0.07, "near_atoms_angstrom": {"C252": [-0.3, 0.22, -0.36], "C120": [0.69, -0.48, -1.34], "C132": [-1.63, -0.49, 0.01], "C142": [-0.09, 1.75, -0.03], "N152": [1.1, -0.72, 1.66], "Si119": [0.77, -2.43, -1.38], "Si127": [2.56, 0.04, -1.39], "Si143": [1.7, 2.44, 0.13], "Si109": [-0.09, 0.06, -2.98], "Si131": [-1.78, -2.43, 0.08], "Si151": [0.96, -2.37, 1.64], "Si153": [-2.66, 0.05, 1.51], "Si159": [2.6, -0.03, 1.61], "Si121": [-2.72, 0.06, -1.48], "C138": [-0.05, -3.11, 0.16], "Si123": [-0.96, 2.56, -1.5], "Si155": [-0.99, 2.61, 1.41]}}, "change of HSE06's formation energy in a cell of twice the area, eV": 0.01, "higher_forms_without_the_electronic_search": {"r²SCAN": [{"eV_higher": 0.58, "net_spin_moment_mu_B": 1, "new_bonds_angstrom": {"C120–C252": 1.55, "C132–C252": 1.58, "N152–C252": 1.49}}, {"eV_higher": 0.87, "net_spin_moment_mu_B": 1, "new_bonds_angstrom": {"C132–C252": 1.57, "C142–C252": 1.58, "N152–C252": 1.49}}]}}, {"charge": "−2", "formation_energy_eV": {"HSE06": 11.16, "HISS": 12.38, "r²SCAN": 10.25}, "in_HSE06": {"net_spin_moment_mu_B": 0, "atoms": [{"atom": "C252", "bonds_angstrom": {"C132": 1.586, "C120": 1.598, "C142": 1.613}, "bond_angles_degrees": [118.4, 118.6, 119.7], "iao_charge": -0.25}], "new_bonds_angstrom": {"C120–C252": 1.6, "C132–C252": 1.59, "C142–C252": 1.61}, "largest_move_of_a_host_atom_angstrom": {"within 5 Å": 0.37, "beyond": 0.28}, "localised_orbitals": [{"eV": 2.57, "spin": "both", "filling": 1.0, "share_on_the_near_atoms": 0.78, "largest_shares": {"C252": 0.34, "C120": 0.06, "C132": 0.05, "C142": 0.05}}], "included_correction_for_periodic_images_eV": 0.26, "near_atoms_angstrom": {"C252": [-0.43, 0.3, -0.59], "C120": [0.72, -0.5, -1.36], "C132": [-1.65, -0.51, 0.01], "C142": [-0.08, 1.78, -0.03], "N152": [1.11, -0.73, 1.69], "Si119": [0.78, -2.42, -1.38], "Si109": [-0.13, 0.09, -2.9], "Si127": [2.56, 0.03, -1.39], "Si143": [1.69, 2.43, 0.13], "Si131": [-1.78, -2.42, 0.08], "Si151": [0.96, -2.36, 1.64], "Si153": [-2.64, 0.04, 1.49], "Si121": [-2.66, 0.07, -1.47], "Si159": [2.6, -0.03, 1.61], "Si123": [-0.96, 2.52, -1.5], "Si155": [-0.98, 2.61, 1.4], "C138": [-0.04, -3.12, 0.16]}}, "change of HSE06's formation energy in a cell of twice the area, eV": 0.02, "higher_forms_without_the_electronic_search": {"r²SCAN": [{"eV_higher": 0.99, "net_spin_moment_mu_B": 0, "new_bonds_angstrom": {"C120–C252": 1.58, "C142–C252": 1.66, "N152–C252": 1.52}}, {"eV_higher": 1.38, "net_spin_moment_mu_B": 0, "new_bonds_angstrom": {"C132–C252": 1.6, "C142–C252": 1.6, "N152–C252": 1.55}}]}}], "to_add_to_HSE06's_formation_energies_eV": {"with Si from 4H-SiC that is in equilibrium with the element C": -0.55, "with C from 4H-SiC that is in equilibrium with the element Si": 0.55}, "HSE06's levels beyond that range, without the electronic search, eV": {"+2/+1": -0.42}, "charges_tried_and_not_held": {"r²SCAN": {"+4": "a hole lay in the stack's own filled states, wholly or in part", "+3": "a hole lay in the stack's own filled states, wholly or in part"}}, "agreement_of_the_functionals": {"formation_energies_of_one_sign": "4 of 4"}, "run_times": ["r²SCAN relaxation in our DFT code, 27 runs (251 atoms): 35 to 1,089 s each on 16 vCPUs (AMD EPYC, AMD EPYC 9755, Intel Xeon).", "search of the defect's forms with the learned potential PET-MAD, 2 runs (251 atoms): 213 to 485 s each on 16 vCPUs (AMD EPYC, Intel Xeon).", "r²SCAN single point with a search for lower states in our DFT code, 6 runs (251 atoms): 69 to 520 s each on 16 vCPUs (AMD EPYC, Intel Xeon, Intel Xeon 6975P-C).", "r²SCAN rough single points on the proposed forms in our DFT code, 4 runs (251 atoms): 61 to 103 s each on 16 vCPUs (AMD EPYC, AMD EPYC 9755, Intel Xeon).", "relaxations with a learned potential, and not DFT, 9 runs (251 atoms): 6 to 14 s each on one shared H100.", "HSE06 relaxation in our DFT code, 7 runs (251 atoms): 181 to 634 s each on 16 vCPUs (AMD EPYC, AMD EPYC 9755, Intel Xeon, Intel Xeon 6975P-C).", "HSE06 single point with a search for lower states in our DFT code (251 atoms): 25 s on one H200.", "HSE06 single point with a search for lower states in our DFT code, 4 runs (251 atoms): 669 to 735 s each on 16 vCPUs (AMD EPYC).", "HISS single point with a search for lower states in our DFT code, 4 runs (251 atoms): 41 to 44 s each on one H100.", "HISS single point with a search for lower states in our DFT code (251 atoms): 45 s on one H200.", "TASK single point with a search for lower states in our DFT code, 4 runs (251 atoms): 10 to 12 s each on one H100.", "TASK single point with a search for lower states in our DFT code (251 atoms): 71 s on 16 vCPUs (AMD EPYC).", "HSE06 single point with a search for lower states in our DFT code, 3 runs (251 atoms): 27 to 30 s each on one H100.", "HSE06 relaxation in our DFT code (502 atoms): 31 s on one H200.", "HSE06 relaxation in our DFT code, 4 runs (502 atoms): 24 to 47 s each on one H100."]}